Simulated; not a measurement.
{"formula": "Na2PuBr6", "space_group": "Pnnm", "property": "electric field gradients and quadrupole couplings", "method": {"name": "r²SCAN+U (U = 1 eV on Pu)", "program": "dft", "known_error": "In our tests on 74 crystals, none a known magnet or with a U, 83 quadrupole couplings lay typically 10% from the measured ones, but small ones can be far off, and in four salts with nearly degenerate d orbitals Fe's Mössbauer splittings were mostly 1.6 to 3 times too large."}, "notes": ["The gradients are for atoms at rest. Vzz is the tensor's principal value of largest size. A coupling is the size of eQVzz/h, for the isotope's tabulated quadrupole moment Q (Stone, IAEA, INDC(NDS)-0833, 2021). A site's number counts its element's sites in the structure's order.", "Spin–orbit coupling is left out, which can move the gradients at and beside Pu. In our tests it moved some heavy elements' by next to nothing, and Bi's in Bi₂Se₃ by over half.", "The gradients are those of the magnetic state, whose order, uneven filling of the orbitals or slight distortion can give a site a gradient or an asymmetry that the structure's symmetry forbids. Where it makes a site's atoms differ, the largest is given. An NQR line leaves out the hyperfine field of that order, which would split it.", "The remaining notes are on the crystal's structure and ground state.", "With spin–orbit coupling a gap in r²SCAN+U is usually too narrow, so it needn't be nearer the real one than the gap without.", "r²SCAN+U can choose the wrong magnetic order, or give one to a crystal that really has none."], "caution": "The crystal's structure or ground state is in some doubt; see the notes after the results.", "values": {"sites": {"Na": {"Vzz_1e21_V_per_m2": -0.186, "asymmetry": 0.17, "isotope": "23Na", "quadrupole_coupling_size_MHz": 0.468, "highest_NQR_line_MHz": 0.235}, "Pu": {"Vzz_1e21_V_per_m2": null}, "Br1": {"Vzz_1e21_V_per_m2": 11.4, "asymmetry": 0.0, "Vzz_axis": "towards a neighbouring Pu", "isotope": "79Br", "quadrupole_coupling_size_MHz": 84.7, "highest_NQR_line_MHz": 42.4}, "Br2": {"Vzz_1e21_V_per_m2": 13.7, "asymmetry": 0.6, "Vzz_axis": "at 13° to its shortest bond (to Pu)", "isotope": "79Br", "quadrupole_coupling_size_MHz": 102, "highest_NQR_line_MHz": 54.2}}}, "structure": {"cell": {"a": 6.673, "b": 7.409, "c": 12.254}, "sites": [["Na", "4e", 0, 0, 0.1778], ["Pu", "2c", 0, 0.5, 0], ["Br", "4g", 0.2295, 0.189, 0], ["Br", "8h", 0.2369, 0.6676, 0.1563]], "relaxed_in": "r²SCAN+U (U = 1 eV on Pu)", "starting_structure": "a calculated one from the Alexandria database"}, "ground_state": {"method": "r²SCAN+U", "program": "dft", "energy_above_hull_meV_per_atom": 0, "magnetic_order": "ferromagnetic", "kind_of_order_is_decided_in_this_method": false}, "notes_on_the_results": {"notes": ["In 10²¹ V/m², Vzz comes out as −25.1 (asymmetry 0.02) at Pu. That isn't given as a value, since the f shell may be partly filled, and this calculation can't be relied on for which of its orbitals are filled.", "By Löwdin's projections, Br1's p orbital along the axis of Vzz holds 1.71 electrons, and the two across it 1.84 each on average; Br2's p orbital along the axis of Vzz holds 1.71 electrons, and the two across it 1.85 each on average. These counts move charge from anions to cations, so they compare only between sites with like neighbours, and to about 0.03 electron. In our tests an imbalance of under 0.2 electron followed the gradient poorly.", "The remaining notes are on the crystal's structure and ground state.", "The ground state's moments on plutonium are the spins alone, without the orbital moments that spin–orbit coupling brings. The real moments on plutonium, and their order, may be quite different, or they may vanish.", "The magnetic order is undecided, since the lowest states are too close to rank with confidence.", "The electrons with a U may settle in several states, and this is the lowest that a search found in this cell."]}, "run_times": {"this_property": ["r²SCAN+U single point with electric field gradients (18 atoms, 64 k-points, spin-polarised): 55 s on 16 vCPUs (Intel Xeon).", "r²SCAN+U single point (18 atoms, 64 k-points, spin-polarised): 58 s on 16 vCPUs (Intel Xeon).", "Together these used 30 vCPU-minutes."]}}